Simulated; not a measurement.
{"material": "CdS₀.₉₃₇₅Te₀.₀₆₂₅/In₀.₃₁₂₅Ga₀.₆₈₇₅As₀.₉₃₇₅Sb₀.₀₆₂₅ on InP(110)", "family": "junctions between semiconductors of different families", "design": {"substrate": "InP", "face": "110", "first": "CdS0.9375Te0.0625", "second": "In0.3125Ga0.6875As0.9375Sb0.0625"}, "junction": "CdS₀.₉₃₇₅Te₀.₀₆₂₅/In₀.₃₁₂₅Ga₀.₆₈₇₅As₀.₉₃₇₅Sb₀.₀₆₂₅ on InP(110)", "substrate": "InP", "face": "110", "method": "VASP. Each layer is strained to the substrate's lattice and relaxed in r²SCAN+rVV10. Its band edges are HSE06's, plus the shift that spin–orbit coupling gives the valence edge in r²SCAN. A superlattice of the two, relaxed in r²SCAN, lines them up. An alloy's conduction edge is the centre of its lowest unfolded valley. Its valence edge comes from the centre of its cell's three top levels, split again by the standard three-band formula, with its parents' calculated splitting under this strain and the cell's own strength of spin–orbit coupling.", "check_against_measurements": {"summary": "Against 14 measured junctions between families, the barrier for holes missed by 0.38 eV on average and by up to 0.75. Ten have germanium or its tin alloy as one side, six of them from one laboratory, and all ten steps came out too large in size. Only two join a III–V to a II–VI, and both came out about 0.2 eV too small. The other two, with silicon and copper chloride, came out 0.6 eV too small, and silicon-rich layers were left out of these rules after that was seen. Ten were measured on (001), where the offset depends on the interface's make-up, and all were calculated on (110). Barriers for electrons missed by 0.34 on average, their changes were no better than predicting none, and the gaps weren't scored.", "properties": {"barrier for holes": {"bar": "missed, with values 0.38 eV off on average against a bar of 0.34, though its error in a change is 0.17 where predicting no change has 0.49", "least_change_taken_as_resolved": "0.65 eV"}}, "failed": {"barrier for electrons": "an error in a change of 0.34 eV, against a bar of 0.17 and 0.33 for predicting no change"}}, "limits": "The atoms are at rest and the interfaces abrupt. Each layer is taken as coherent and uniform, whether or not it could be grown so. This method's gaps are mostly too small, by up to about 0.3 eV in cubic III–V compounds, 0.5 in cubic II–VI ones and 0.9 in ZnO, so it can close a narrow gap that is really open. Real interfaces between families mix and dope each other, which is left out. Against the centre of the top levels in cells of 256 atoms, in r²SCAN without spin–orbit coupling, an alloy's valence edge was mostly within 0.04 eV, but up to 0.12 too low in alloys of very unlike anions, whose highest, partly localised level lay up to 0.18 above it. The small cell also mixes the valleys, so the conduction edge can lie 0.3 eV above the cell's lowest level, and is then uncertain by about 0.1.", "definition": "A barrier is the step in energy that a carrier meets in passing from the first layer into the second, as the mean of the superlattice's two interfaces. For electrons it is the second layer's conduction edge less the first's, and for holes the first layer's valence edge less the second's.", "barriers_eV": {"HSE06": {"electrons": -0.063, "holes": -1.226}, "HSE06 with spin–orbit coupling": {"electrons": -0.063, "holes": -1.217}}, "alignment_as_calculated": "of type I, with both carriers in the second layer, though its smaller barrier is near enough to zero for the method's error to change the type", "first_layer": {"material": "CdS0.9375Te0.0625", "cell": "one special quasirandom structure of 32 atoms", "unstrained_a_by_Vegards_law_A": 5.904, "mean_strain_in_plane_percent": -0.32, "strain_along_growth_axis_percent": 0.29, "mean_tensile_stress_in_plane_GPa": -0.3, "mean_bond_lengths_A": {"Cd–S": 2.542, "Cd–Te": 2.756}, "band_gap_eV": {"HSE06": 1.89, "HSE06 with spin–orbit coupling": 1.797}, "HSE06_valleys_above_conduction_edge_eV": {"Γ": [0.0], "L": [1.9, 1.9, 1.86, 1.86], "X": [2.3, 2.3, 2.28], "Δ": [2.41, 2.41, 2.37]}, "splitting_of_top_two_valence_bands_from_its_parents_under_this_strain_eV": 0.016, "small_cells_own_highest_level_above_the_valence_edge_eV": 0.031, "structure_before_relaxing": {"cell_A": [[8.323, 0.0, 0.0], [0.0, 11.77, 0.0], [0.0, 0.0, 8.366]], "symbols": ["Cd", "S", "Cd", "S", "Cd", "S", "Cd", "S", "Cd", "S", "Cd", "S", "Cd", "S", "Cd", "S", "Cd", "S", "Cd", "S", "Cd", "S", "Cd", "S", "Cd", "S", "Cd", "S", "Cd", "S", "Cd", "Te"], "positions_A": [[0.0, 0.0, 1.046], [0.0, 1.471, 3.137], [2.081, 2.942, 3.137], [2.081, 4.414, 1.046], [0.0, 0.0, 5.229], [0.0, 1.471, 7.32], [2.081, 2.942, 7.32], [2.081, 4.414, 5.229], [0.0, 5.885, 1.046], [0.0, 7.356, 3.137], [2.081, 8.828, 3.137], [2.081, 10.299, 1.046], [0.0, 5.885, 5.229], [0.0, 7.356, 7.32], [2.081, 8.828, 7.32], [2.081, 10.299, 5.229], [4.161, 0.0, 1.046], [4.161, 1.471, 3.137], [6.242, 2.942, 3.137], [6.242, 4.414, 1.046], [4.161, 0.0, 5.229], [4.161, 1.471, 7.32], [6.242, 2.942, 7.32], [6.242, 4.414, 5.229], [4.161, 5.885, 1.046], [4.161, 7.356, 3.137], [6.242, 8.828, 3.137], [6.242, 10.299, 1.046], [4.161, 5.885, 5.229], [4.161, 7.356, 7.32], [6.242, 8.828, 7.32], [6.242, 10.299, 5.229]]}, "structure_after_relaxing": {"cell_A": [[8.323, 0.0, 0.0], [0.0, 11.77, 0.0], [0.0, 0.0, 8.374]], "symbols": ["Cd", "S", "Cd", "S", "Cd", "S", "Cd", "S", "Cd", "S", "Cd", "S", "Cd", "S", "Cd", "S", "Cd", "S", "Cd", "S", "Cd", "S", "Cd", "S", "Cd", "S", "Cd", "S", "Cd", "S", "Cd", "Te"], "positions_A": [[0.006, 0.002, 1.047], [0.02, 1.516, 3.104], [2.081, 2.991, 3.129], [2.081, 4.409, 1.047], [0.145, 0.147, 5.234], [0.02, 1.516, 7.364], [2.081, 2.991, 7.338], [2.081, 4.417, 5.234], [0.011, 5.845, 1.047], [0.037, 7.304, 3.12], [2.081, 8.833, 3.135], [2.081, 10.295, 1.047], [-0.003, 5.883, 5.234], [0.037, 7.304, 7.348], [2.081, 8.833, 7.332], [2.081, 10.284, 5.234], [4.155, 0.002, 1.047], [4.141, 1.516, 3.104], [6.242, 2.952, 3.143], [6.242, 4.403, 1.047], [4.016, 0.147, 5.234], [4.141, 1.516, 7.364], [6.242, 2.952, 7.324], [6.242, 4.41, 5.234], [4.15, 5.845, 1.047], [4.124, 7.304, 3.12], [6.242, 8.688, 2.994], [6.242, 10.307, 1.047], [4.164, 5.883, 5.234], [4.124, 7.304, 7.348], [6.242, 8.688, 7.474], [6.242, 10.294, 5.234]]}}, "second_layer": {"material": "In0.3125Ga0.6875As0.9375Sb0.0625", "cell": "one special quasirandom structure of 32 atoms", "unstrained_a_by_Vegards_law_A": 5.815, "mean_strain_in_plane_percent": 1.2, "strain_along_growth_axis_percent": -0.67, "mean_tensile_stress_in_plane_GPa": 1.6, "mean_bond_lengths_A": {"Ga–As": 2.484, "Ga–Sb": 2.615, "In–As": 2.621, "In–Sb": 2.744}, "band_gap_eV": {"HSE06": 0.601, "HSE06 with spin–orbit coupling": 0.516}, "HSE06_valleys_above_conduction_edge_eV": {"Γ": [0.0], "L": [0.72, 0.72, 0.88, 0.86], "X": [1.33, 1.34, 1.25], "Δ": [1.33, 1.33, 1.28]}, "splitting_of_top_two_valence_bands_from_its_parents_under_this_strain_eV": 0.095, "small_cells_own_highest_level_above_the_valence_edge_eV": 0.041, "structure_before_relaxing": {"cell_A": [[8.323, 0.0, 0.0], [0.0, 11.77, 0.0], [0.0, 0.0, 8.165]], "symbols": ["In", "As", "Ga", "As", "In", "As", "Ga", "As", "Ga", "As", "Ga", "As", "Ga", "As", "Ga", "As", "Ga", "As", "In", "As", "In", "As", "Ga", "Sb", "Ga", "As", "Ga", "As", "Ga", "As", "In", "As"], "positions_A": [[0.0, 0.0, 1.021], [0.0, 1.471, 3.062], [2.081, 2.942, 3.062], [2.081, 4.414, 1.021], [0.0, 0.0, 5.103], [0.0, 1.471, 7.144], [2.081, 2.942, 7.144], [2.081, 4.414, 5.103], [0.0, 5.885, 1.021], [0.0, 7.356, 3.062], [2.081, 8.828, 3.062], [2.081, 10.299, 1.021], [0.0, 5.885, 5.103], [0.0, 7.356, 7.144], [2.081, 8.828, 7.144], [2.081, 10.299, 5.103], [4.161, 0.0, 1.021], [4.161, 1.471, 3.062], [6.242, 2.942, 3.062], [6.242, 4.414, 1.021], [4.161, 0.0, 5.103], [4.161, 1.471, 7.144], [6.242, 2.942, 7.144], [6.242, 4.414, 5.103], [4.161, 5.885, 1.021], [4.161, 7.356, 3.062], [6.242, 8.828, 3.062], [6.242, 10.299, 1.021], [4.161, 5.885, 5.103], [4.161, 7.356, 7.144], [6.242, 8.828, 7.144], [6.242, 10.299, 5.103]]}, "structure_after_relaxing": {"cell_A": [[8.323, 0.0, 0.0], [0.0, 11.77, 0.0], [0.0, 0.0, 8.168]], "symbols": ["In", "As", "Ga", "As", "In", "As", "Ga", "As", "Ga", "As", "Ga", "As", "Ga", "As", "Ga", "As", "Ga", "As", "In", "As", "In", "As", "Ga", "Sb", "Ga", "As", "Ga", "As", "Ga", "As", "In", "As"], "positions_A": [[0.044, -0.036, 1.016], [0.129, 1.561, 3.055], [2.097, 3.009, 3.043], [2.084, 4.448, 1.037], [0.041, -0.013, 5.121], [0.011, 1.633, 7.17], [2.094, 3.015, 7.171], [2.096, 4.43, 5.09], [0.039, 5.881, 1.021], [0.017, 7.366, 3.028], [2.098, 8.765, 3.029], [2.171, 10.198, 1.005], [0.121, 5.954, 5.096], [0.121, 7.304, 7.173], [2.101, 8.755, 7.181], [2.084, 10.106, 5.121], [4.103, -0.023, 1.021], [4.029, 1.472, 2.966], [6.221, 2.912, 2.96], [6.243, 4.552, 0.943], [4.128, -0.016, 5.119], [4.147, 1.543, 7.256], [6.226, 2.955, 7.251], [6.232, 4.528, 5.178], [4.127, 5.877, 1.021], [4.144, 7.341, 3.043], [6.222, 8.763, 3.038], [6.141, 10.311, 1.107], [4.043, 5.948, 5.096], [4.044, 7.278, 7.161], [6.227, 8.743, 7.165], [6.246, 10.219, 5.011]]}}, "superlattice_before_relaxing": {"cell_A": [[8.323, 0.0, 0.0], [0.0, 11.77, 0.0], [0.0, 0.0, 33.084]], "symbols": ["Cd", "S", "Cd", "S", "Cd", "S", "Cd", "S", "Cd", "S", "Cd", "S", "Cd", "S", "Cd", "S", "Cd", "S", "Cd", "S", "Cd", "S", "Cd", "S", "Cd", "S", "Cd", "S", "Cd", "S", "Cd", "Te", "Cd", "S", "Cd", "S", "Cd", "S", "Cd", "S", "Cd", "S", "Cd", "S", "Cd", "S", "Cd", "S", "Cd", "S", "Cd", "S", "Cd", "S", "Cd", "S", "Cd", "S", "Cd", "S", "Cd", "S", "Cd", "Te", "In", "As", "Ga", "As", "In", "As", "Ga", "As", "Ga", "As", "Ga", "As", "Ga", "As", "Ga", "As", "Ga", "As", "In", "As", "In", "As", "Ga", "Sb", "Ga", "As", "Ga", "As", "Ga", "As", "In", "As", "In", "As", "Ga", "As", "In", "As", "Ga", "As", "Ga", "As", "Ga", "As", "Ga", "As", "Ga", "As", "Ga", "As", "In", "As", "In", "As", "Ga", "Sb", "Ga", "As", "Ga", "As", "Ga", "As", "In", "As"], "positions_A": [[0.006, 0.002, 1.047], [0.02, 1.516, 3.104], [2.081, 2.991, 3.129], [2.081, 4.409, 1.047], [0.145, 0.147, 5.234], [0.02, 1.516, 7.364], [2.081, 2.991, 7.338], [2.081, 4.417, 5.234], [0.011, 5.845, 1.047], [0.037, 7.304, 3.12], [2.081, 8.833, 3.135], [2.081, 10.295, 1.047], [8.32, 5.883, 5.234], [0.037, 7.304, 7.348], [2.081, 8.833, 7.332], [2.081, 10.284, 5.234], [4.155, 0.002, 1.047], [4.141, 1.516, 3.104], [6.242, 2.952, 3.143], [6.242, 4.403, 1.047], [4.016, 0.147, 5.234], [4.141, 1.516, 7.364], [6.242, 2.952, 7.324], [6.242, 4.41, 5.234], [4.15, 5.845, 1.047], [4.124, 7.304, 3.12], [6.242, 8.688, 2.994], [6.242, 10.307, 1.047], [4.164, 5.883, 5.234], [4.124, 7.304, 7.348], [6.242, 8.688, 7.474], [6.242, 10.294, 5.234], [0.006, 0.002, 9.421], [0.02, 1.516, 11.478], [2.081, 2.991, 11.503], [2.081, 4.409, 9.421], [0.145, 0.147, 13.608], [0.02, 1.516, 15.738], [2.081, 2.991, 15.712], [2.081, 4.417, 13.607], [0.011, 5.845, 9.421], [0.037, 7.304, 11.494], [2.081, 8.833, 11.509], [2.081, 10.295, 9.42], [8.32, 5.883, 13.608], [0.037, 7.304, 15.721], [2.081, 8.833, 15.706], [2.081, 10.284, 13.607], [4.155, 0.002, 9.421], [4.141, 1.516, 11.478], [6.242, 2.952, 11.517], [6.242, 4.403, 9.42], [4.016, 0.147, 13.608], [4.141, 1.516, 15.738], [6.242, 2.952, 15.698], [6.242, 4.41, 13.607], [4.15, 5.845, 9.421], [4.124, 7.304, 11.494], [6.242, 8.688, 11.367], [6.242, 10.307, 9.421], [4.164, 5.883, 13.608], [4.124, 7.304, 15.721], [6.242, 8.688, 15.848], [6.242, 10.294, 13.608], [0.044, 11.734, 17.764], [0.129, 1.561, 19.803], [2.097, 3.009, 19.791], [2.084, 4.448, 17.784], [0.041, 11.757, 21.868], [0.011, 1.633, 23.918], [2.094, 3.015, 23.919], [2.096, 4.43, 21.838], [0.039, 5.881, 17.768], [0.017, 7.366, 19.776], [2.098, 8.765, 19.777], [2.171, 10.198, 17.752], [0.121, 5.954, 21.844], [0.121, 7.304, 23.92], [2.101, 8.755, 23.929], [2.084, 10.106, 21.869], [4.103, 11.747, 17.769], [4.029, 1.472, 19.714], [6.221, 2.912, 19.708], [6.243, 4.552, 17.69], [4.128, 11.754, 21.867], [4.147, 1.543, 24.004], [6.226, 2.955, 23.998], [6.232, 4.528, 21.926], [4.127, 5.877, 17.769], [4.144, 7.341, 19.79], [6.222, 8.763, 19.786], [6.141, 10.311, 17.854], [4.043, 5.948, 21.843], [4.044, 7.278, 23.909], [6.227, 8.743, 23.913], [6.246, 10.219, 21.759], [0.044, 11.734, 25.932], [0.129, 1.561, 27.971], [2.097, 3.009, 27.96], [2.084, 4.448, 25.953], [0.041, 11.757, 30.037], [0.011, 1.633, 32.086], [2.094, 3.015, 32.087], [2.096, 4.43, 30.006], [0.039, 5.881, 25.937], [0.017, 7.366, 27.944], [2.098, 8.765, 27.945], [2.171, 10.198, 25.921], [0.121, 5.954, 30.012], [0.121, 7.304, 32.089], [2.101, 8.755, 32.097], [2.084, 10.106, 30.037], [4.103, 11.747, 25.937], [4.029, 1.472, 27.882], [6.221, 2.912, 27.876], [6.243, 4.552, 25.859], [4.128, 11.754, 30.035], [4.147, 1.543, 32.172], [6.226, 2.955, 32.167], [6.232, 4.528, 30.094], [4.127, 5.877, 25.937], [4.144, 7.341, 27.959], [6.222, 8.763, 27.954], [6.141, 10.311, 26.023], [4.043, 5.948, 30.012], [4.044, 7.278, 32.077], [6.227, 8.743, 32.081], [6.246, 10.219, 29.928]]}, "superlattice_after_relaxing": {"cell_A": [[8.323, 0.0, 0.0], [0.0, 11.77, 0.0], [0.0, 0.0, 33.084]], "symbols": ["Cd", "S", "Cd", "S", "Cd", "S", "Cd", "S", "Cd", "S", "Cd", "S", "Cd", "S", "Cd", "S", "Cd", "S", "Cd", "S", "Cd", "S", "Cd", "S", "Cd", "S", "Cd", "S", "Cd", "S", "Cd", "Te", "Cd", "S", "Cd", "S", "Cd", "S", "Cd", "S", "Cd", "S", "Cd", "S", "Cd", "S", "Cd", "S", "Cd", "S", "Cd", "S", "Cd", "S", "Cd", "S", "Cd", "S", "Cd", "S", "Cd", "S", "Cd", "Te", "In", "As", "Ga", "As", "In", "As", "Ga", "As", "Ga", "As", "Ga", "As", "Ga", "As", "Ga", "As", "Ga", "As", "In", "As", "In", "As", "Ga", "Sb", "Ga", "As", "Ga", "As", "Ga", "As", "In", "As", "In", "As", "Ga", "As", "In", "As", "Ga", "As", "Ga", "As", "Ga", "As", "Ga", "As", "Ga", "As", "Ga", "As", "In", "As", "In", "As", "Ga", "Sb", "Ga", "As", "Ga", "As", "Ga", "As", "In", "As"], "positions_A": [[0.031, -0.047, 1.033], [0.04, 1.358, 3.17], [2.087, 2.844, 3.082], [2.086, 4.25, 0.942], [0.15, -0.043, 5.273], [0.027, 1.352, 7.375], [2.086, 2.838, 7.312], [2.085, 4.261, 5.2], [0.015, 5.765, 0.936], [0.037, 7.118, 3.102], [2.084, 8.644, 3.08], [2.082, 10.14, 0.97], [8.322, 5.73, 5.241], [0.04, 7.133, 7.366], [2.083, 8.663, 7.304], [2.086, 10.092, 5.191], [4.135, -0.042, 1.007], [4.128, 1.35, 3.159], [6.243, 2.756, 3.178], [6.243, 4.252, 1.081], [4.021, -0.039, 5.276], [4.14, 1.344, 7.392], [6.243, 2.783, 7.315], [6.244, 4.254, 5.236], [4.153, 5.767, 0.942], [4.13, 7.121, 3.106], [6.245, 8.51, 2.915], [6.244, 10.222, 1.012], [4.169, 5.73, 5.24], [4.127, 7.136, 7.36], [6.245, 8.526, 7.445], [6.246, 10.104, 5.181], [0.008, -0.175, 9.421], [0.023, 1.351, 11.464], [2.086, 2.829, 11.513], [2.086, 4.237, 9.418], [0.137, -0.021, 13.586], [0.023, 1.458, 15.659], [2.097, 2.979, 15.852], [2.086, 4.249, 13.623], [0.018, 5.682, 9.454], [0.041, 7.129, 11.542], [2.08, 8.667, 11.492], [2.083, 10.119, 9.4], [8.321, 5.712, 13.676], [0.037, 7.184, 15.809], [2.097, 8.746, 15.731], [2.082, 10.126, 13.581], [4.155, -0.167, 9.457], [4.139, 1.336, 11.526], [6.239, 2.776, 11.477], [6.243, 4.245, 9.402], [4.034, -0.028, 13.671], [4.132, 1.357, 15.832], [6.217, 2.924, 15.725], [6.238, 4.255, 13.542], [4.15, 5.685, 9.444], [4.126, 7.141, 11.523], [6.248, 8.522, 11.367], [6.242, 10.131, 9.411], [4.164, 5.713, 13.64], [4.115, 7.145, 15.788], [6.216, 8.61, 15.971], [6.25, 10.101, 13.63], [0.021, 11.792, 17.759], [0.117, 1.726, 19.722], [2.093, 3.175, 19.811], [2.081, 4.635, 17.859], [0.039, 11.942, 21.824], [0.01, 1.791, 23.901], [2.09, 3.173, 23.941], [2.092, 4.574, 21.865], [0.016, 5.999, 17.844], [0.008, 7.545, 19.793], [2.092, 8.94, 19.816], [2.169, 10.323, 17.791], [0.12, 6.1, 21.836], [0.119, 7.463, 23.904], [2.097, 8.922, 23.942], [2.08, 10.285, 21.892], [4.108, 11.807, 17.8], [4.035, 1.641, 19.661], [6.217, 3.096, 19.678], [6.239, 4.705, 17.642], [4.126, 11.931, 21.832], [4.144, 1.706, 23.983], [6.225, 3.114, 24.014], [6.23, 4.675, 21.93], [4.143, 5.994, 17.842], [4.145, 7.522, 19.806], [6.221, 8.946, 19.841], [6.13, 10.388, 17.864], [4.039, 6.095, 21.835], [4.041, 7.439, 23.894], [6.227, 8.904, 23.924], [6.247, 10.401, 21.795], [0.039, 11.899, 25.926], [0.123, 1.73, 27.969], [2.095, 3.172, 27.962], [2.082, 4.613, 25.959], [0.045, 11.929, 30.04], [0.019, 1.685, 32.162], [2.081, 3.057, 32.007], [2.09, 4.589, 30.009], [0.035, 6.042, 25.915], [0.014, 7.528, 27.911], [2.1, 8.921, 27.955], [2.17, 10.364, 25.935], [0.126, 6.122, 29.966], [0.124, 7.435, 32.029], [2.081, 8.877, 32.06], [2.083, 10.278, 30.04], [4.104, 11.913, 25.914], [4.03, 1.645, 27.853], [6.217, 3.092, 27.939], [6.242, 4.705, 25.885], [4.122, 11.925, 29.997], [4.147, 1.685, 32.125], [6.246, 2.999, 32.182], [6.241, 4.699, 30.188], [4.128, 6.036, 25.918], [4.146, 7.492, 27.938], [6.219, 8.922, 27.946], [6.138, 10.475, 26.024], [4.04, 6.119, 29.999], [4.043, 7.445, 32.045], [6.247, 8.843, 31.964], [6.246, 10.407, 29.897]]}, "run_times": ["r²SCAN+rVV10 relaxation of a strained layer in VASP, 2 runs (32 atoms): 1,489 to 1,872 s each on 16 vCPUs (AMD EPYC, Intel Xeon).", "r²SCAN and HSE06 levels of a strained layer in VASP, 2 runs (32 atoms): 2,313 to 3,224 s each on 16 vCPUs (AMD EPYC).", "r²SCAN levels of a strained layer, without and with spin–orbit coupling, in VASP, 2 runs (32 atoms): 612 to 723 s each on 16 vCPUs (AMD EPYC, Intel Xeon).", "r²SCAN relaxation of the superlattice in VASP (128 atoms): 3,968 s on 60 vCPUs (AMD EPYC)."]}